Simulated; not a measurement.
{"formula": "Zr3Ti3SiAs2", "space_group": "P-62m", "property": "relaxed structure and formation energy", "method": {"name": "r²SCAN", "program": "dft", "known_error": "On compounds other than oxides and halides in our tests, it missed measured formation enthalpies by 0.06 eV per atom and volumes by 1.6% on average. Its competing phases and elements may have used any of our builds. Put on one zero, their energies agreed within 0.13 meV per atom in nine of ten, but about one magnetic run in fifty ended in another state."}, "notes": ["A learned potential took the relaxation's first steps, and DFT finished it. No distortion of lower symmetry was looked for, except any that an order of spins or orbitals brings, so the crystal may be unstable against one.", "The hull is built from a list of measured and predicted phases of these elements, in the same method. Most of those were relaxed by a learned potential and then loosely by DFT, which in a few left the potential's cell as it was.", "In our tests the cohesive energies of 22 transition metals missed by 0.4 eV per atom on average, and a compound carries its elements' errors in proportion.", "The states at the Fermi level are averaged over about 0.1 eV.", "Our list of phases has no other structure of this formula, so none was compared."], "values": {"formation_energy_eV_per_atom": -1.05, "energy_above_hull_meV_per_atom": 0, "cohesive_energy_eV_per_atom": 5.66, "band_gap_eV": 0.0, "states_at_fermi_level_per_eV_per_atom": 0.33, "unenhanced_sommerfeld_coefficient_mJ_per_K2_per_mol_of_atoms": 0.78, "density_g_per_cm3": 6.24, "volume_Å3_per_atom": 17.61, "magnetic_order": "none", "dimensions_of_bonding": 3, "is_polar": false, "nearest_neighbours_Å": {"Ti–Si": 2.53, "Ti–As": 2.7, "Zr–Si": 2.83}, "neighbours": {"Zr": "1 Si at 2.83 Å, 4 As at 2.83 Å, 6 Ti (2 at 3.09 and 4 at 3.11 Å) and 4 Zr at 3.66 Å", "Ti": "2 Si at 2.53 Å, 2 As at 2.70 Å, 2 Ti at 2.91 Å and 6 Zr (2 at 3.09 and 4 at 3.11 Å)", "Si": "6 Ti at 2.53 Å and 3 Zr at 2.83 Å", "As": "3 Ti at 2.70 Å and 6 Zr at 2.83 Å [AsTi₃Zr₆ tricapped trigonal prism]"}, "shortest_distances_of_other_pairs_Å": {"Si–Si": 3.78}, "lowest_mixture_of_other_formulas": [{"formula": "ZrTiAs", "space_group": "I4/mmm", "share_of_atoms": 0.667, "formation_energy_eV_per_atom": -1.1, "structure_is_from": "the Materials Project"}, {"formula": "ZrTiSi", "space_group": "P-62m", "share_of_atoms": 0.333, "formation_energy_eV_per_atom": -0.842, "structure_is_from": "OQMD"}], "energy_above_that_mixture_meV_per_atom": -36}, "structure": {"cell": {"a": 6.959, "c": 3.779}, "sites": [["Zr", "3f", 0.4066, 0, 0], ["Ti", "3g", 0.7584, 0, 0.5], ["Si", "1a", 0, 0, 0], ["As", "2d", "1/3", "2/3", 0.5]], "relaxed_in": "r²SCAN", "before_relaxation": {"source": "a guess, made by putting other elements into another crystal's structure, and relaxing or resizing it with learned potentials", "space_group": "P-62m", "cell": {"a": 7.005, "c": 3.785}, "sites": [["Zr", "3f", 0.4026, 0, 0], ["Ti", "3g", 0.7637, 0, 0.5], ["Si", "1a", 0, 0, 0], ["As", "2d", "1/3", "2/3", 0.5]]}}, "notes_on_the_results": {"notes": ["Through its 4 As, Zr shares edges with 6 Zr, and corners with 8 Zr (Zr–As–Zr 136°). That count leaves out Ti and Si.", "The formation energy is relative to ω-Zr (lower in r²SCAN than its usual form), ω-Ti (lower in r²SCAN than its usual form), diamond Si and black As (not its usual form).", "The relaxed crystal is itself among the listed phases, one built by analogy with a form of Zr₃Ti₃Ge₂Si.", "No lower state came from starting with parallel spins."]}, "run_times": {"relaxation_and_ground_state": ["The learned potential PET-MAD, first guess at the structure, which DFT may not use (9 atoms): 14 s on 4 vCPUs (AMD EPYC).", "r²SCAN single point, 5 runs (9 atoms): from 10 s (225 k-points, light settings) to 20 s (637 k-points) on 4 vCPUs (AMD EPYC), summing to 82 s.", "r²SCAN relaxation (9 atoms, 270 k-points, 6 steps): 29 s on 4 vCPUs (AMD EPYC).", "r²SCAN single point with band energies (9 atoms, 396 k-points, bands at 144 k-points): 11 s on 16 vCPUs (AMD EPYC).", "Together these used 11 vCPU-minutes."]}}